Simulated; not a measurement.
{"formula": "Mg2HgS3", "space_group": "Fdd2", "property": "electronic permittivity and Born charges", "method": {"name": "HSE06 perturbation theory, with the ions held, on the structure from r²SCAN", "program": "dft", "known_error": "In our tests of HSE06 on 19 crystals without moments, the electronic permittivity was typically 2% from the measured one, and at worst 35% too low."}, "notes": ["Those differ slightly, which adds to the error of any difference between the runs, and can by itself fail a check.", "The indices and the reflectance, at normal incidence, hold well below the gap and above the vibrations, and the polarisability is by Clausius and Mossotti's relation. A single permittivity is a mean over directions, and the single index and the reflectance follow from the mean electronic permittivity. The principal indices are listed lowest first, and the birefringence is their spread.", "Tensors have x along a and y in the plane of a and b, and a Born tensor is that of the atom at its site's listed position, with a row for each direction of the field. An element's sites are numbered in the structure's order.", "The structure's stability wasn't tested in HSE06.", "The values leave out spin–orbit coupling.", "The remaining notes are on the crystal's structure and ground state.", "The gap in r²SCAN is typically 20 to 30% too narrow, by our tests."], "caution": "Some of these results are doubtful; see the notes after them.", "structure": {"cell": {"a": 8.116, "b": 24.353, "c": 11.504}, "sites": [["Mg", "8a", 0, 0, 0], ["Mg", "8a", 0, 0, 0.4986], ["Mg", "16b", 0.0015, 0.1657, 0.4978], ["Hg", "16b", 0.0004, 0.3312, 0.4989], ["S", "16b", 0, 0.2455, 0.3684], ["S", "16b", 0.0102, 0.0811, 0.875], ["S", "16b", 0.0092, 0.4173, 0.8775]], "relaxed_in": "r²SCAN", "starting_structure": "a calculated one from the Alexandria database"}, "values": {"electronic_permittivity": 4.68, "refractive_index": 2.16, "principal_refractive_indices": [2.158, 2.164, 2.167], "birefringence": 0.009, "reflectance_below_the_gap": 0.135, "electronic_polarisability_Å3_per_formula_unit": 18.7, "electronic_permittivity_tensor": [[4.7, 0, 0], [0, 4.66, 0], [0, 0, 4.68]], "born_charges_e": [{"site": "Mg1", "mean": 1.93, "tensor": [[1.82, -0.33, 0], [0.38, 2.01, 0], [0, 0, 1.97]]}, {"site": "Mg2", "mean": 1.98, "tensor": [[1.92, 0.32, 0], [-0.37, 1.89, 0], [0, 0, 2.13]]}, {"site": "Mg3", "mean": 1.95, "tensor": [[2.07, -0.15, -0.09], [0.12, 1.98, -0.25], [-0.07, 0.23, 1.8]]}, {"site": "Hg", "mean": 2.39, "tensor": [[2.36, 0.15, -0.1], [-0.13, 2.36, 0.08], [-0.09, -0.12, 2.45]]}, {"site": "S1", "mean": -2.06, "tensor": [[-1.92, 0.01, 0.03], [-0.01, -2.16, -0.12], [0.03, -0.14, -2.1]]}, {"site": "S2", "mean": -2.2, "tensor": [[-2.23, 0.01, -0.15], [0.02, -2.17, -0.08], [-0.13, -0.07, -2.19]]}, {"site": "S3", "mean": -2.04, "tensor": [[-2.15, 0, -0.15], [0.02, -1.96, -0.03], [-0.11, -0.01, -2.02]]}]}, "ground_state": {"method": "r²SCAN", "program": "dft", "energy_above_hull_meV_per_atom": 34, "magnetic_order": "none"}, "notes_on_the_results": {"notes": ["The field's k-mesh was a little too coarse. So HSE06's response is corrected by two thirds of the change that r²SCAN shows from that mesh to a converged one, since HSE06's electronic permittivity changed by about that share in our tests. Uncorrected, the mean electronic permittivity is 4.60."]}, "run_times": {"this_property": ["HSE06 single point (24 atoms, 9 k-points): 27 s on 16 vCPUs (AMD EPYC).", "HSE06 DFPT permittivity and Born charges with their ground state (24 atoms, 9 k-points): 14 min on 32 vCPUs (AMD EPYC).", "r²SCAN DFPT permittivity and Born charges with their ground state (24 atoms, 9 k-points): 1.8 min on 16 vCPUs (AMD EPYC).", "r²SCAN DFPT permittivity and Born charges with their ground state (24 atoms, 32 k-points, further k-points of its own for the field's response): 2.0 min on 16 vCPUs (AMD EPYC).", "Together these used 8.8 vCPU-hours."]}}